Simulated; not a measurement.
{"material": "amorphous Si₅₂Al₃₅Y₁₃ oxynitride with 15% N", "family": "silicate glasses and oxynitrides", "design": {"base": "Si", "second": "Y", "second_percent": 13, "third": "Al", "third_percent": 35, "fourth": null, "fourth_percent": 0, "nitrogen": 15}, "nominal_atomic_percent": {"Al": 13.27, "N": 9.31, "O": 52.77, "Si": 19.72, "Y": 4.93}, "method": "One cell of this glass, which learned potentials quenched from the melt and DFT then relaxed. One cell's values scatter about the glass's. Springs kept the hot anions from pairing. So fast a quench leaves more disorder than a real glass has, and the composition may really crystallise or unmix. VASP then calculated the cells in r²SCAN+rVV10 at one k-point, without spin. A cell counts as relaxed if no force is over 0.15 eV/Å. A learned potential proposes how the ions follow a strain or a field, and directions in which it slides are pinned. That can leave one cell's modulus a fifth too high. The moduli are Voigt's averages, an upper bound. Neighbours are counted within 1.32 times the cation's usual distance to its three nearest anions, and their means are over the cations. The mean bond length averages each kind of bond's median. The formation energy is from the elements' crystals and molecules, whose runs had their own cutoff and k-meshes, with no correction. The electrons' responses are plain r²SCAN's. The spectrum is of independent electrons on a finer mesh, with the empty bands raised by HSE06's shift. Tauc's line is fitted where α is 30,000 to 200,000 per cm, and no gap is given where it ends well below the cells' lowest transitions. The index is at 633 nm, from ε∞ in a finite field, with that spectrum's dispersion.", "check_against_measurements": {"summary": "Against measurements on dense films and bulk glasses of oxides and oxynitrides, this method's mean error, and its root-mean-square error in a change, were: density 1% low and 5% (45 cases); Young's modulus 18% low and 21% (29 cases); index 1% high and 3% (34 cases); dielectric constant κ 3% low and 37% (76 cases); Tauc gap 13% low and 23% (31 cases, and 1 with no value). Over amorphous materials of all sorts, they were 1% high and 2% for 50 bond lengths, and 1% high and 13% for 53 coordination numbers. No formation energy or thermal conductivity was compared.", "properties": {"density": {"bar": "met", "least_change_taken_as_resolved": "12%"}, "Young's modulus": {"bar": "missed, with an error in a change of 21% (23% among films), against a bar of 11% and 64% for predicting no change", "least_change_taken_as_resolved": "26%"}, "refractive index": {"bar": "missed, with an error in a change of 4.1% among films, against a bar of 3.5% and 19% for predicting no change", "least_change_taken_as_resolved": "7%"}, "dielectric constant κ": {"bar": "missed, with an error in a change of 37% (45% among films), against a bar of 15% and 90% for predicting no change", "least_change_taken_as_resolved": "57%"}, "Tauc gap": {"bar": "missed, with an error in a change of 23%, against a bar of 9% and 39% for predicting no change", "least_change_taken_as_resolved": "26%"}, "mean bond length": {"bar": "missed, with an error in a change of 2.7% among films, against a bar of 2% and 22% for predicting no change", "least_change_taken_as_resolved": "4%"}, "mean coordination number": {"bar": "missed, with an error in a change of 13% (15% among films), against a bar of 10% and 69% for predicting no change", "least_change_taken_as_resolved": "17%"}}}, "atoms_in_the_cell": {"Al": 14, "N": 9, "O": 55, "Si": 20, "Y": 5}, "density_g_per_cm3": 3.097, "youngs_modulus_gpa": 101.599, "mean_coordination": 4.359, "mean_bond_length_angstrom": 1.815, "formation_energy_ev_per_atom": -2.844, "bulk_modulus_gpa": 76.165, "shear_modulus_gpa": 39.759, "failures": [], "structure_from_the_learned_potential": {"cubic_cell_side_angstrom": 10.884, "positions_angstrom": {"Al": [[3.367, 1.315, 1.133], [0.921, 10.772, 1.86], [1.658, 7.373, 6.32], [2.453, 5.639, 2.258], [9.793, 6.908, 4.984], [9.463, 8.659, 2.172], [5.04, 6.872, 6.722], [9.974, 2.274, 2.498], [4.47, 1.261, 3.938], [7.619, 4.661, 6.105], [5.718, 5.616, 1.268], [3.513, 0.338, 7.617], [2.545, 3.002, 6.174], [1.555, 7.068, 9.668]], "N": [[6.939, 8.275, 4.315], [3.493, 7.693, 6.037], [6.577, 8.13, 7.199], [2.592, 1.965, 4.61], [6.632, 4.014, 0.989], [5.96, 5.801, 5.472], [5.136, 1.671, 8.253], [10.102, 7.272, 3.241], [8.783, 7.408, 9.063]], "O": [[6.941, 9.152, 10.272], [7.234, 1.406, 1.662], [4.489, 5.946, 8.036], [0.826, 8.273, 4.982], [2.273, 10.835, 0.648], [8.776, 7.756, 0.848], [8.774, 5.095, 10.482], [9.464, 9.838, 10.252], [8.349, 5.814, 4.72], [10.556, 1.03, 1.387], [8.517, 0.799, 8.091], [2.102, 7.244, 2.866], [8.201, 2.487, 10.214], [0.328, 9.113, 2.113], [3.076, 2.098, 10.053], [2.517, 4.096, 8.544], [8.852, 7.878, 6.251], [5.372, 2.724, 3.087], [2.475, 1.798, 7.512], [0.102, 6.005, 5.889], [10.308, 5.039, 8.234], [1.802, 8.529, 10.547], [0.496, 2.292, 9.28], [1.093, 4.974, 1.528], [1.442, 10.786, 3.507], [7.678, 10.368, 6.062], [5.059, 1.915, 0.374], [5.066, 1.28, 5.607], [8.566, 10.066, 2.456], [4.146, 5.338, 1.984], [6.492, 0.011, 3.681], [4.195, 0.521, 2.422], [8.796, 1.518, 3.697], [2.374, 2.487, 1.921], [2.502, 4.474, 3.772], [2.774, 10.475, 8.973], [6.447, 5.977, 2.857], [4.223, 3.604, 6.227], [5.811, 8.942, 1.932], [2.909, 6.061, 10.166], [9.237, 3.587, 1.563], [0.208, 0.801, 5.736], [1.333, 7.287, 7.976], [7.801, 5.618, 7.538], [6.839, 3.07, 6.333], [0.018, 6.432, 10.345], [9.299, 3.814, 6.157], [4.695, 9.998, 7.047], [4.797, 4.087, 9.753], [4.387, 9.36, 10.66], [2.603, 10.472, 5.942], [4.519, 9.565, 4.341], [0.272, 2.971, 3.521], [1.018, 3.704, 6.452], [5.749, 6.977, 0.206]], "Si": [[5.672, 8.56, 0.347], [1.573, 0.54, 4.954], [4.671, 2.488, 9.711], [7.928, 7.19, 7.646], [5.881, 9.386, 3.469], [7.816, 0.505, 2.881], [10.634, 4.603, 6.699], [0.801, 8.018, 3.351], [9.686, 5.952, 9.398], [8.547, 8.56, 10.327], [8.157, 3.725, 0.292], [5.367, 2.471, 6.66], [7.469, 8.81, 5.852], [6.076, 2.544, 1.594], [3.832, 9.305, 5.803], [1.863, 2.996, 3.356], [6.903, 6.537, 4.274], [1.972, 2.601, 8.901], [3.675, 5.143, 9.122], [2.799, 9.722, 10.372]], "Y": [[6.693, 10.554, 8.132], [9.75, 1.071, 9.94], [9.093, 1.455, 6.095], [4.695, 4.62, 4.049], [10.12, 5.697, 1.492]]}}, "structure_relaxed_by_dft": {"cubic_cell_side_angstrom": 10.861, "positions_angstrom": {"Al": [[3.35, 1.324, 1.111], [0.915, 10.746, 1.848], [1.639, 7.352, 6.311], [2.462, 5.644, 2.282], [9.8, 6.925, 4.977], [9.445, 8.635, 2.155], [5.024, 6.857, 6.705], [9.949, 2.281, 2.5], [4.484, 1.225, 3.916], [7.608, 4.654, 6.088], [5.711, 5.601, 1.267], [3.496, 0.326, 7.585], [2.545, 2.993, 6.155], [1.549, 7.047, 9.662]], "N": [[6.918, 8.267, 4.303], [3.469, 7.659, 6.007], [6.559, 8.118, 7.178], [2.586, 1.956, 4.589], [6.611, 3.996, 0.988], [5.961, 5.787, 5.462], [5.13, 1.666, 8.231], [10.093, 7.261, 3.225], [8.771, 7.407, 9.04]], "O": [[6.929, 9.135, 10.248], [7.228, 1.378, 1.638], [4.489, 5.933, 8.024], [0.795, 8.255, 4.978], [2.256, 10.821, 0.636], [8.729, 7.719, 0.856], [8.735, 5.095, 10.45], [9.461, 9.814, 10.289], [8.352, 5.823, 4.723], [10.529, 1.036, 1.396], [8.512, 0.766, 8.086], [2.129, 7.258, 2.878], [8.163, 2.49, 10.164], [0.328, 9.091, 2.079], [3.071, 2.086, 10.033], [2.514, 4.091, 8.534], [8.84, 7.887, 6.235], [5.373, 2.692, 3.084], [2.477, 1.795, 7.493], [0.118, 6.001, 5.887], [10.297, 5.018, 8.224], [1.797, 8.504, 10.543], [0.486, 2.285, 9.255], [1.1, 4.979, 1.552], [1.433, 10.737, 3.497], [7.652, 10.367, 6.037], [5.051, 1.896, 0.367], [5.04, 1.269, 5.598], [8.55, 10.03, 2.498], [4.147, 5.322, 1.996], [6.451, 0.029, 3.669], [4.171, 0.51, 2.395], [8.768, 1.53, 3.695], [2.38, 2.51, 1.907], [2.503, 4.478, 3.788], [2.757, 10.444, 8.942], [6.463, 5.974, 2.839], [4.217, 3.6, 6.222], [5.794, 8.922, 1.918], [2.905, 6.05, 10.163], [9.21, 3.577, 1.548], [0.207, 0.8, 5.728], [1.333, 7.273, 7.972], [7.797, 5.606, 7.526], [6.833, 3.055, 6.307], [0.017, 6.414, 10.331], [9.284, 3.808, 6.14], [4.677, 9.965, 7.024], [4.787, 4.077, 9.743], [4.377, 9.35, 10.624], [2.589, 10.45, 5.927], [4.491, 9.549, 4.321], [0.271, 2.979, 3.519], [1.028, 3.696, 6.44], [5.727, 6.954, 0.189]], "Si": [[5.655, 8.539, 0.334], [1.568, 0.54, 4.935], [4.67, 2.478, 9.686], [7.909, 7.181, 7.629], [5.858, 9.368, 3.453], [7.798, 0.503, 2.883], [10.619, 4.593, 6.686], [0.803, 8.016, 3.335], [9.662, 5.942, 9.374], [8.533, 8.538, 10.317], [8.126, 3.723, 0.277], [5.358, 2.46, 6.645], [7.446, 8.807, 5.836], [6.068, 2.523, 1.585], [3.807, 9.272, 5.784], [1.863, 3.004, 3.347], [6.902, 6.526, 4.264], [1.966, 2.595, 8.881], [3.672, 5.136, 9.113], [2.785, 9.703, 10.348]], "Y": [[6.676, 10.533, 8.127], [9.721, 1.065, 9.931], [9.073, 1.457, 6.098], [4.702, 4.591, 4.05], [10.098, 5.671, 1.492]]}}, "run_times": ["melt and quench on the learned potential PET-MAD-S 1.6 (with VASP's single points, to correct its pressure), 6 runs (100 to 103 atoms): 6,381 to 6,758 s each on 4 vCPUs (AMD EPYC).", "r²SCAN+rVV10 relaxation in VASP, 6 runs (100 to 103 atoms): 355 to 1,096 s each on 16 vCPUs (AMD EPYC).", "r²SCAN response to a field in VASP, 4 runs (100 to 103 atoms): 584 to 1,401 s each on 16 vCPUs (AMD EPYC, Intel Xeon).", "r²SCAN+rVV10 force constants in VASP, 4 runs (100 to 103 atoms): 344 to 626 s each on 16 vCPUs (AMD EPYC, Intel Xeon).", "r²SCAN+rVV10 elastic constants in VASP, 6 runs (100 to 103 atoms): 614 to 888 s each on 16 vCPUs (AMD EPYC, Intel Xeon).", "HSE06 levels in VASP, 4 runs (100 to 103 atoms): 163 to 187 s each on 16 vCPUs (AMD EPYC).", "r²SCAN optical spectrum in VASP, 4 runs (100 to 103 atoms): 321 to 835 s each on 16 vCPUs (AMD EPYC, Intel Xeon)."]}